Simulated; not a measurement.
{"step": "TiCl4* + SiH3* → TiCl3* + SiH3Cl*", "face": "C49-TiSi₂(021)", "about": "Part of a network of reactions for the thermal atomic layer deposition of TiSi2 on itself. The slab was cut from the crystal at rev-vdW-DF2's lattice (a = 3.537, b = 13.585, c = 3.572 Å), and is 8.6 Å thick, with its lowest 56% of atoms held and Si outermost. In rev-vdW-DF2 it had the lowest surface energy, by only 0.1%, of 34 endings of 9 low-index faces that aren't polar, each in its smallest cell, at chemical potentials midway between those of the film's equilibria with its two neighbouring solids. In rev-vdW-DF2's tests of this slab with Cl, CO and an adatom, a finer k-mesh than the energies' moved an energy of adsorption by up to 0.010 eV (0.7%), a wider cell (where the site was the same) by 0.01 eV (0.8%), and more held layers by 0.04 eV (3.3%), where the percentages are of those energies' mean size. By rev-vdW-DF2's static energies this ending would take up more Si even at the film's Si-poor limit, so a lone fragment here binds to a face that would probably be partly covered. The solid TiSi2 of a cycle's reactions is the usual form, against which this one's static energy is -0.015 eV an atom in rev-vdW-DF2. The film is taken to be this form of the crystal, though it may grow in another, or be amorphous.", "method": "Plane-wave PAW DFT in our DFT code. rev-vdW-DF2 made the structures and vibrations, from starts that learned potentials proposed, and r²SCAN+rVV10, optB88-vdW and RPBE are single points on those structures. optB88-vdW is close kin to rev-vdW-DF2, so their agreement shows little, and RPBE has no dispersion, so it binds large fragments too weakly. A star marks what is adsorbed. Each fragment is alone in its cell on a clean face, where a film that grows is crowded and rough. Energies are electronic, with no zero-point energy unless they say so. The slab is Ti30Si60, with its lowest 50 atoms held, in a cell of 1.36 nm² by 27.5 Å, with a dipole correction. Its k-mesh is 2×2 shifted for structures and 3×3 for energies, which are extrapolated from a Gaussian smearing of 0.2 eV. Each energy had a search for lower electronic states. rev-vdW-DF2's also tested for a magnet, and the other methods have spin only where it found one. Wavenumbers are with the slab held still, so by the reduced mass the stretch of a bond to one of its atoms is too low, by up to about half where that atom is much the lighter. Reactants and products are each at their lowest found, and apart, from runs that aren't among those timed here. For a metal complex that any cycle doses, a whole silane, H2, O2, O3 and N2O, that is only among the forms in which it lands from the gas. Atoms count as bonded within 1.22 times the sum of their covalent radii plus 0.1 Å, and hollows of different stacking aren't told apart.", "search": "The learned potential PET-MAD began 36 scans and 80 guesses with the bonds half made, and refined the lowest, which it also tried at 24 other places. Another learned potential climbed from 32 copies of the lowest tops. DFT tried 2 of the lowest paths, and a lower one may exist. Moves between sites and conformers are taken to be faster than the step. One calculator jumped between all these structures, which is the likely cause of any warning on its trajectory's energy.", "known_errors": ["Against 15 barriers of small molecules on Ru, Rh, Ir and NiAl, derived from measurements (three are those of functionals that match molecular beams, one of them RPBE), the mean absolute error was 0.41 eV (46% of the mean size) in rev-vdW-DF2, 0.50 (55%) in r²SCAN+rVV10, 0.35 (39%) in optB88-vdW and 0.16 (18%) in RPBE. On average rev-vdW-DF2 put the 7 from the gas 0.56 eV (77%) too low, the 5 splittings on the surface 0.29 eV (31%) too low and the 3 recombinations 0.28 eV (22%) too high. In rev-vdW-DF2, 29 differences between them of over 0.2 eV (0.87 on average) were 58% off, and 86% had the right sign. So rev-vdW-DF2 missed our pass mark (0.2 eV and 25%, with differences under 50% off and 85% right in sign). RPBE met it. Trends between faces are barely tested. No measured case had a halogen, a precursor or a large ligand, or was on Mo or a silicide.", "In all 26 whole reactions that were checked against tabulated enthalpies (of metal halides, carbonyls and RuO₄), all four methods put the way from the gaseous precursor to the film too far uphill, by a mean 1.6 to 1.9 eV a molecule (47% to 57% of the mean size). Their spread doesn't show this error, and how it's shared among the steps is unknown.", "A random 162 steps were searched again on PET-MAD alone, about three times as hard and from another seed. In rev-vdW-DF2 its top was over 0.1 eV lower (about 14% of a typical barrier) in 24, and that much higher in 11. Only 10 of the lower ones were converged saddles that lead to the products, and those were at most 0.5 eV lower.", "As a test of the program alone, VASP made r²SCAN+rVV10 single points on the same structures for 1099 steps of smaller fragments without spin. Its barriers differed from our DFT code's by a mean 0.004 eV (0.6% of their mean size), and by at most 0.03."], "outcome": "The top is a saddle that was converged on DFT's forces, with a negative curvature along its mode. DFT relaxations from its two sides gave the structures before and after it. Those could stop at 0.05 eV/Å, so either may be a shelf and no true minimum. It's the highest point of a path of several stages, not all of which DFT followed.", "top_above_the_reactants_eV": {"rev-vdW-DF2": 0.73, "r²SCAN+rVV10": 0.83, "optB88-vdW": 0.86, "RPBE": 1.37, "range": "0.64 eV, 68% of their mean size (0.13 eV without RPBE)"}, "reaction_energy_eV": {"rev-vdW-DF2": -0.1, "r²SCAN+rVV10": -0.11, "optB88-vdW": -0.05, "RPBE": 0.68, "range": "0.79 eV, 336% of their mean size (0.06 eV without RPBE)", "signs": "differ, but only by RPBE's"}, "rates": {"about": "By transition-state theory, at kT/h over the highest in free energy of the top and the two sides, with no tunnelling, diffusion or count of equivalent paths. Where two fragments meet, a constant is per site, and is to be multiplied by both coverages. The adsorbate's atoms vibrate harmonically on a rigid slab, with imaginary modes and those under 50 cm⁻¹ raised to that, which understates the entropy of what is loosely bound.", "°C": [200, 300, 400], "forward": {"rev-vdW-DF2_zero_point_change_to_the_top_eV": -0.03, "rev-vdW-DF2_prefactor_over_the_top_at_300_°C_per_s": "6.2e+11", "log10_rate_constant_per_s": {"rev-vdW-DF2": [4.3, 5.6, 6.6], "r²SCAN+rVV10": [3.2, 4.7, 5.8], "optB88-vdW": [2.9, 4.5, 5.6], "RPBE": [-2.5, 0.0, 1.8], "range": [6.8, 5.6, 4.8], "range_without_RPBE": [1.4, 1.1, 1.0]}}, "backward": {"rev-vdW-DF2_zero_point_change_to_the_top_eV": -0.05, "rev-vdW-DF2_prefactor_over_the_top_at_300_°C_per_s": "5.6e+12", "log10_rate_constant_per_s": {"rev-vdW-DF2": [4.3, 5.8, 6.9], "r²SCAN+rVV10": [3.2, 4.9, 6.1], "optB88-vdW": [3.5, 5.1, 6.3], "RPBE": [5.8, 7.1, 8.0], "range": [2.6, 2.2, 1.9], "range_without_RPBE": [1.1, 0.9, 0.8]}}}, "in_rev-vdW-DF2": {"apart": {"TiCl4*": "no bond to the slab", "SiH3*": "Si to 1 Si and 1 Ti; H to 1 Ti", "TiCl3*": "Ti to 2 Si and 2 Ti; Cl to 2 Ti (×2)", "SiH3Cl*": "Si to 1 Si and 1 Ti; H to 1 Ti"}, "along_the_path": {"before": {"eV_against_the_top_on_the_structures_mesh": -0.91, "parting_Ti1–Cl4_Å": 2.37, "forming_Cl4–Si6_Å": 3.78, "bonded": "Ti to 2 Si and 1 Ti; Cl to 1 Ti; Cl to 1 Si (×2); Si to 1 Si and 1 Ti; H to 1 Ti"}, "top": {"eV_against_the_top_on_the_structures_mesh": 0.0, "parting_Ti1–Cl4_Å": 3.15, "forming_Cl4–Si6_Å": 2.24, "bonded": "Ti to 2 Si and 1 Ti; Cl to 1 Ti; Cl to 1 Si; Si to 1 Si and 1 Ti; H to 1 Ti"}, "after": {"eV_against_the_top_on_the_structures_mesh": -0.36, "parting_Ti1–Cl4_Å": 4.62, "forming_Cl4–Si6_Å": 2.09, "bonded": "Ti to 2 Si; Cl to 1 Si; Si to 1 Ti; H to 1 Ti"}}, "at_the_top": {"bonds_to_the_slab_Å": {"Ti1–Si(s)": [2.52, 2.66], "Ti1–Ti(s)": [3.3], "Cl3–Ti(s)": [2.84], "Cl5–Si(s)": [2.41], "Si6–Si(s)": [2.77], "Si6–Ti(s)": [2.81], "H7–Ti(s)": [1.85]}, "own_bonds_Å": {"Ti1–Cl2": 2.23, "Ti1–Cl3": 2.32, "Ti1–Cl5": 2.49, "Cl4–Si6": 2.24, "Si6–H7": 1.61, "Si6–H8": 1.49, "Si6–H9": 1.49}, "bader_charge_e": -0.52, "bader_charges_e": {"Ti1": 1.57, "Cl2": -0.53, "Cl3": -0.6, "Cl4": -0.71, "Cl5": -0.64, "Si6": 2.26, "H7": -0.63, "H8": -0.62, "H9": -0.62}, "work_function_eV": {"clean": 4.95, "with_it": 5.34}, "d_band_centre_of_the_bonded_atoms_when_clean_eV": 1.01, "largest_move_of_a_slab_atom_Å": 0.18, "wavenumbers_cm-1": "67i 37 44 55 83 90 94 100 131 136 143 158 183 191 215 286 315 404 409 574 683 725 828 1110 1528 2115 2161", "structure_Å": "Ti1 0.00 0.00 1.64; Cl2 0.62 1.61 3.04; Cl3 1.87 -1.38 1.63; Cl4 -0.95 -2.70 2.94; Cl5 -2.38 0.52 2.14; Si6 -1.66 -4.41 1.68; H7 -0.31 -4.24 0.81; H8 -1.26 -5.55 2.55; H9 -3.11 -4.08 1.73; Ti(s) -1.30 0.60 -1.34; Si(s) 1.19 0.96 -0.37; Si(s) -1.14 -1.73 -0.02; Ti(s) 1.35 -1.74 -1.14; Si(s) -3.62 0.46 0.07; Ti(s) -0.78 -4.16 -0.98; Si(s) -2.48 -6.15 -0.31"}}, "notes": ["TiCl4* is taken as it lands from the gas, with no full bond from its Ti to the slab. A form with one may be much lower, and may be the one in which it lands on another face.", "SiH3Cl* is taken as it lands from the gas, with no full bond from its Si to the slab. A form with one may be much lower, and may be the one in which it lands on another face."], "doubts": ["Some of these results are doubtful; see the notes after them."], "notes_on_the_results": {"doubts": ["TiCl3* moves an atom of the slab by 1.33 Å, so it doesn't simply lie on the face as that was cut.", "The minimum just before the top, with the reactants side by side, lies 0.20 eV below them apart, so the barrier from there is that much higher."]}, "run_times": ["a search for a fragment's poses with the learned potential PET-MAD (95 atoms): 614 s on 16 vCPUs (Intel Xeon).", "a search for a step's saddles with the learned potential PET-MAD (99 atoms): 4,277 s on 16 vCPUs (AMD EPYC).", "rev-vdW-DF2 search for a saddle and its ends in our DFT code, with the learned potential PET-MAD choosing the steps (99 atoms): 1,010 s on 16 vCPUs (Intel Xeon).", "rev-vdW-DF2 relaxation of a slab in our DFT code (90 atoms): 52 s on 16 vCPUs (Intel Xeon).", "rev-vdW-DF2 single point on a slab in our DFT code, with a search for lower electronic states, 3 runs (90 to 99 atoms): 22 to 958 s each on 16 vCPUs (AMD EPYC, Intel Xeon).", "r²SCAN+rVV10 single point on a slab in our DFT code, with a search for lower electronic states, 2 runs (90 to 99 atoms): 124 to 513 s each on 16 vCPUs (AMD EPYC, Intel Xeon).", "optB88-vdW single point on a slab in our DFT code, with a search for lower electronic states, 2 runs (90 to 99 atoms): 68 to 132 s each on 16 vCPUs (Intel Xeon).", "RPBE single point on a slab in our DFT code, with a search for lower electronic states, 2 runs (90 to 99 atoms): 38 to 43 s each on 16 vCPUs (AMD EPYC).", "searches for saddles and their ends with a learned potential, and not DFT (99 atoms): 24 s on one shared H100.", "rev-vdW-DF2 force constants of an adsorbate by finite differences in our DFT code, 2 runs (99 atoms): 398 to 460 s each on 16 vCPUs (AMD EPYC, Intel Xeon)."]}